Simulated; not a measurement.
{"formula": "InAlP2", "space_group": "P-4m2", "property": "a dopant's or impurity's charge states, levels and formation energy", "of": {"defect": "Ni on In's site"}, "series": ["Guests on In's site in InAlP2 (P-4m2)", "Ni on In's site in different crystals"], "results": {"r²SCAN": {"method": {"name": "r²SCAN supercell at one k-point, searched from several starting structures in PBEsol, corrected for its size, and set against HSE06's band edges", "program": "VASP 6.6.1 for the supercells and the alignment of the band edges, and our DFT code for the host's permittivities, gap in HSE06 and competing phases, with our own scripts for the search, the relaxations and the size correction", "known_error": "As it's run here, against 45 measured levels of 3d metals on a site (19 in Si or Ge), this method was 0.21 eV off on average, or 17% of the gap (101% at worst), and mostly too high, where guessing mid-gap is 24% off. Any that it didn't find in the gap (8) count as at its edge. That missed our pass mark, since it often mistook the change from one guest to another. As it's run here, 30 levels of 3d metals were 0.19 eV from measured ones on average, or 22% of their mean depth, and mostly too high. Any that it didn't find in the gap (1) count as at its edge. The tests of the method as it's run here weren't blind: the calculation, and our rules for which values count, were refined after results on those cases had been seen, though nothing was fitted to them. With earlier builds and no larger supercell, a blind test passed our mark on 28 levels of Ti to Cu, nearly all in tetrahedral semiconductors, whose depths were 0.18 eV from measured ones on average (21% of the mean depth), though both in gaps of over 3.5 eV were 0.8 eV too high. Formation energies were checked only for 8 interstitial 3d metals in Si, and were 0.43 eV (16%) from measured ones on average, and mostly too low.", "formation_energies": "They are VASP's, all lowered by 0.04 eV, which is our DFT code's difference from it on single points at a charge of −1, each with its own elements. That is because VASP's PAW files here are lighter."}, "values": {"host_band_gap_in_HSE06_eV": 2.27, "stable_charges": [1, 0, -1, -2], "further_charges_may_be_stable": true, "transition_levels": [{"charges": "+1/0", "above_valence_band_eV": 0.05, "below_conduction_band_eV": 2.21}, {"charges": "0/-1", "above_valence_band_eV": 0.76, "below_conduction_band_eV": 1.5}, {"charges": "-1/-2", "above_valence_band_eV": 1.86, "below_conduction_band_eV": 0.4}], "formation_energy_with_fermi_level_at_valence_band_top_eV": {"+1": 1.89, "0": 1.94, "-1": 2.71, "-2": 4.57, "-3": 7.24}, "formation_energy_with_fermi_level_in_mid_gap_eV": 1.57, "growth_for_these_energies": {"favours_the_defect": "most", "chemical_potentials_from_elements_at_0_K_eV": {"Ni": -0.66, "In": -0.45}, "in_equilibrium_with": ["the phases into which the crystal would decompose, in its place", "solid InP from the Materials Project", "solid NiP₂ from the Materials Project", "solid Ni₅P₄ from the Materials Project"]}, "unpaired_electrons": {"+1": null, "0": null, "-1": 2, "-2": 1}}, "bader_charges": {"method": "Bader's partition of r²SCAN's density in our DFT code, on VASP's structures and spins, in units of e. They are usually much smaller than formal charges.", "by_the_cell's_charge": {"+1": {"guest": 0.4, "atom_that_it_replaces": 0.97, "nearest_neighbours": [{"element": "P", "count": 4, "mean_charge": -1.33, "in_the_perfect_crystal": -1.58}]}, "0": {"guest": 0.48, "atom_that_it_replaces": 0.97, "nearest_neighbours": [{"element": "P", "count": 4, "mean_charge": -1.45, "in_the_perfect_crystal": -1.58}]}, "−1": {"guest": 0.5, "atom_that_it_replaces": 0.97, "nearest_neighbours": [{"element": "P", "count": 4, "mean_charge": -1.56, "in_the_perfect_crystal": -1.58}]}, "−2": {"guest": 0.31, "atom_that_it_replaces": 0.97, "nearest_neighbours": [{"element": "P", "count": 4, "mean_charge": -1.61, "in_the_perfect_crystal": -1.58}]}}}, "second_code": {"method": "Our DFT code repeated the stable states in r²SCAN as single points on VASP's structures and spins, with its own PAW files and its own energies of the elements. It then searched each for a lower electronic state, with the spin free and the atoms held. The structures, the band edges, any change in a larger supercell and any hydrogen-like estimate are taken from the first calculation, so those aren't checked.", "levels_above_valence_band": {"(+1/0)": {"VASP_eV": 0.05, "dft_eV": 0.04, "difference_as_percent_of_the_gap": -0.3}, "(0/−1)": {"VASP_eV": 0.76, "dft_eV": 0.76, "difference_as_percent_of_the_gap": -0.3}, "(−1/−2)": {"VASP_eV": 1.86, "dft_eV": 1.87, "difference_as_percent_of_the_gap": 0.4}}, "formation_energy_from_the_elements_in_mid_gap": {"VASP_eV": 1.4, "dft_eV": 1.37, "difference_as_percent": -2.5}, "search_by_charge": {"+1": "It found no state more than 0.05 eV lower.", "0": "It found no state more than 0.05 eV lower.", "−1": "It found no state more than 0.05 eV lower.", "−2": "It found no state more than 0.05 eV lower."}}}, "HSE06": {"method": {"name": "HSE06 supercell at one k-point, with the atoms relaxed from where r²SCAN left them after a search in PBEsol, and corrected for its size", "program": "Our DFT code, after the semilocal runs in VASP 6.6.1, with our own scripts for the search, the relaxations and the size correction", "known_error": "As it's run here, against 45 measured levels of 3d metals on a site (19 in Si or Ge), this method was 0.18 eV off on average, or 16% of the gap (101% at worst), where guessing mid-gap is 24% off. Any that it didn't find in the gap (7) count as at its edge. That missed our pass mark, since it often mistook the change from one guest to another. As it's run here, 30 levels of 3d metals were 0.18 eV from measured ones on average, or 21% of their mean depth. Any that it didn't find in the gap (5) count as at its edge. The tests of the method as it's run here weren't blind: the calculation, and our rules for which values count, were refined after results on those cases had been seen, though nothing was fitted to them."}, "values": {"host_band_gap_eV": 2.27, "stable_charges": [0, -1, -2], "transition_levels": [{"charges": "0/-1", "above_valence_band_eV": 0.38, "below_conduction_band_eV": 1.89}, {"charges": "-1/-2", "above_valence_band_eV": 1.9, "below_conduction_band_eV": 0.36}]}}, "DD-RSH-CAM": {"method": {"name": "DD-RSH-CAM supercell at one k-point, with the atoms relaxed from where r²SCAN left them after a search in PBEsol, and also from where the other hybrid did, and corrected for its size", "program": "Our DFT code, after the semilocal runs in VASP 6.6.1, with our own scripts for the search, the relaxations and the size correction", "known_error": "As it's run here, against 42 measured levels of 3d metals on a site (19 in Si or Ge), this method was 0.23 eV off on average, or 19% of the gap (89% at worst), where guessing mid-gap is 24% off. Any that it didn't find in the gap (7) count as at its edge. That missed our pass mark, since it often mistook the change from one guest to another. It gave no value for 3 more. As it's run here, 27 levels of 3d metals were 0.44 eV from measured ones on average, or 51% of their mean depth. We count that as a miss. Any that it didn't find in the gap (7) count as at its edge. It gave no value for 3 more, which may be the harder ones. The tests of the method as it's run here weren't blind: the calculation, and our rules for which values count, were refined after results on those cases had been seen, though nothing was fitted to them."}, "values": {"stable_charges": null, "transition_levels": null}}}, "formation_energy_from_the_elements_in_mid_gap": {"about": "The guest comes from its element at 0 K, and any atom that it replaces returns to its own, so no compound limits their chemical potentials. The Fermi level is in the middle of HSE06's gap, and each method has its own lowest charge there. The elements have r²SCAN's structures and magnetic orders in each method, but for weak moments and moves worth under 0.05 eV, and any change that r²SCAN found in a larger supercell is added in each. Unless it's noted otherwise, the r²SCAN and rev-vdW-DF2 values are VASP's, shifted by our DFT code's difference from it on single points in r²SCAN. The HSE06 value comes from the same code and supercells as its levels, with no dispersion forces. The rev-vdW-DF2 value comes from single points in VASP on r²SCAN's structures and spins, at each charge within 0.5 eV of the lowest in r²SCAN. HSE06's and rev-vdW-DF2's formation energies haven't been checked against measurements. HSE06's value rests on elemental Ni, and a hybrid is poorly suited to a magnetic metal.", "r²SCAN": {"program": "VASP, shifted towards our DFT code", "charge": -1, "energy_eV": 1.37}, "HSE06": {"program": "our DFT code", "charge": -1, "energy_eV": 0.8, "by_charge_with_fermi_level_at_valence_band_top_eV": {"0": 1.56, "−1": 1.94, "−2": 3.84}}, "rev-vdW-DF2": {"program": "VASP, shifted towards our DFT code", "charge": -1, "energy_eV": 1.2}, "agreement": {"on_the_sign": "they agree", "spread_eV": 0.57, "spread_as_percent_of_the_mean_size": 51}}, "explaining_quantities": {"about": "These are for the first supercell, and the charges that came out stable, except those whose energy is only an estimate. Each functional relaxes from the last one's structure, and stops once it's predicted to gain under 8 meV more (16 in r²SCAN, after its first step), so distances may be a few hundredths of an Å off its own minimum, or still the last one's. One k-point can split bonds that should be equal, by as much as 6% for a soft centre in a narrow gap, and so a splitting of that size doesn't show a real distortion. A guest's move off its site may be false too. Orbitals are Kohn–Sham ones at the supercell's one k-point, which misses the band edges, and count from that functional's own valence-band top with no correction for the cell's charge, so they aren't transition levels. The nearest atoms needn't all be bonded.", "host_band_edges_on_r²SCAN's_structure_with_the_mean_potentials_aligned": {"r²SCAN": {"valence_band_top_eV": 0.0, "conduction_band_bottom_eV": 1.92}, "HSE06": {"valence_band_top_eV": -0.27, "conduction_band_bottom_eV": 2.0}}, "host_static_permittivity_in_r²SCAN_principal_values": [10.9, 10.9, 11.0], "r²SCAN": {"moments_and_shares": "within VASP's atomic spheres", "nearest_atoms_of_the_replaced_atom_Å": {"P": [2.54, 2.54, 2.54, 2.54]}, "by_charge": {"+1": {"is_settled": false, "nearest_atoms_Å": {"P": [2.26, 2.26, 2.26, 2.27]}, "guest_off_its_site_Å": 0.02, "largest_move_of_a_host_atom_Å": 0.3, "the_cell's_moment_μB": 2, "moment_on_the_guest_μB": 0.95, "highest_filled_orbital": {"eV": -0.19, "percent_on_the_guest": 24}, "lowest_empty_orbital": {"eV": 0.02, "percent_on_the_guest": 30}}, "0": {"is_settled": false, "nearest_atoms_Å": {"P": [2.29, 2.29, 2.29, 2.29]}, "guest_off_its_site_Å": 0.01, "largest_move_of_a_host_atom_Å": 0.26, "the_cell's_moment_μB": 3, "moment_on_the_guest_μB": 1.32, "highest_filled_orbital": {"eV": -0.11, "percent_on_the_guest": 24}, "lowest_empty_orbital": {"eV": 0.43, "percent_on_the_guest": 67}}, "-1": {"nearest_atoms_Å": {"P": [2.33, 2.34, 2.34, 2.35]}, "guest_off_its_site_Å": 0.12, "largest_move_of_a_host_atom_Å": 0.28, "the_cell's_moment_μB": 2, "moment_on_the_guest_μB": 1.23, "highest_filled_orbital": {"eV": 0.22, "percent_on_the_guest": 61}, "lowest_empty_orbital": {"eV": 1.19, "percent_on_the_guest": 76}}, "-2": {"nearest_atoms_Å": {"P": [2.29, 2.29, 2.31, 2.31]}, "guest_off_its_site_Å": 0.01, "largest_move_of_a_host_atom_Å": 0.27, "the_cell's_moment_μB": 1, "moment_on_the_guest_μB": 0.75, "highest_filled_orbital": {"eV": 1.14, "percent_on_the_guest": 75}, "lowest_empty_orbital": {"eV": 1.84, "percent_on_the_guest": 80}}}}, "HSE06": {"moments_and_shares": "Hirshfeld's and Voronoi's, in our DFT code", "nearest_atoms_of_the_replaced_atom_Å": {"P": [2.54, 2.54, 2.54, 2.54]}, "by_charge": {"0": {"nearest_atoms_Å": {"P": [2.32, 2.32, 2.32, 2.32]}, "guest_off_its_site_Å": 0.02, "largest_move_of_a_host_atom_Å": 0.24, "the_cell's_moment_μB": 3, "moment_on_the_guest_μB": 1.59, "highest_filled_orbital": {"eV": -0.31, "percent_on_the_guest": 6}, "lowest_empty_orbital": {"eV": 1.02, "percent_on_the_guest": 36}}, "-1": {"nearest_atoms_Å": {"P": [2.35, 2.35, 2.36, 2.37]}, "guest_off_its_site_Å": 0.09, "largest_move_of_a_host_atom_Å": 0.23, "the_cell's_moment_μB": 2, "moment_on_the_guest_μB": 1.51, "highest_filled_orbital": {"eV": -0.07, "percent_on_the_guest": 10}, "lowest_empty_orbital": {"eV": 2.15, "percent_on_the_guest": 60}}, "-2": {"nearest_atoms_Å": {"P": [2.33, 2.34, 2.34, 2.34]}, "guest_off_its_site_Å": 0.02, "largest_move_of_a_host_atom_Å": 0.22, "the_cell's_moment_μB": 1, "moment_on_the_guest_μB": 0.91, "highest_filled_orbital": {"eV": 0.82, "percent_on_the_guest": 45}, "lowest_empty_orbital": {"eV": 2.67, "percent_on_the_guest": 1}}}}, "DD-RSH-CAM": {"moments_and_shares": "Hirshfeld's and Voronoi's, in our DFT code", "nearest_atoms_of_the_replaced_atom_Å": {"P": [2.54, 2.54, 2.54, 2.54]}, "by_charge": {"0": {"is_settled": false, "nearest_atoms_Å": {"P": [2.4, 2.41, 2.47, 2.47]}, "guest_off_its_site_Å": 0.01, "largest_move_of_a_host_atom_Å": 0.14, "the_cell's_moment_μB": 3, "moment_on_the_guest_μB": 1.94, "highest_filled_orbital": {"eV": -0.33, "percent_on_the_guest": 4}, "lowest_empty_orbital": {"eV": 0.49, "percent_on_the_guest": 8}}, "-1": {"is_settled": false, "nearest_atoms_Å": {"P": [2.42, 2.43, 2.43, 2.44]}, "guest_off_its_site_Å": 0.09, "largest_move_of_a_host_atom_Å": 0.16, "the_cell's_moment_μB": 2, "moment_on_the_guest_μB": 1.86, "highest_filled_orbital": {"eV": -0.2, "percent_on_the_guest": 6}, "lowest_empty_orbital": {"eV": 2.72, "percent_on_the_guest": 3}}}}}, "structure": {"host": {"relaxed_in": "r²SCAN", "relaxed_by": "our DFT code", "cell": {"a": 4.016, "c": 5.694}, "sites": [["In", "1a", 0, 0, 0], ["Al", "1c", 0.5, 0.5, 0.5], ["P", "2g", 0, 0.5, 0.2724]], "starting_structure": "a calculated one, made by putting other elements into a structure from the Materials Project or the Crystallography Open Database and relaxing it with the learned potential PET-OMat"}, "defect_in_r²SCAN": {"supercell_vectors_Å": [[-4.016, -8.033, -5.694], [4.016, -8.033, 5.694], [-8.033, 4.016, 5.694]], "the_16_nearest_atoms_from_the_guest_by_charge_Å": {"+1, not settled": [["P", 0.02, -1.75, 1.43], ["P", -0.01, 1.75, 1.43], ["P", 1.79, -0.03, -1.38], ["P", -1.79, 0.01, -1.39], ["Al", 1.98, 1.98, -2.78], ["In", -3.95, 0.02, 0.03], ["Al", -1.95, -2.0, -2.8], ["Al", -1.95, 2.01, -2.8], ["In", 0.0, -3.96, -0.03], ["In", 0.03, 3.96, -0.01], ["Al", -2.0, -1.94, 2.83], ["Al", 1.98, -2.0, -2.8], ["In", 3.98, -0.03, -0.01], ["Al", 2.01, 1.94, 2.82], ["Al", 2.03, -1.95, 2.83], ["Al", -2.01, 1.96, 2.84]], "0, not settled": [["P", 1.8, 0.0, -1.42], ["P", 0.0, -1.82, 1.39], ["P", -1.8, 0.01, -1.41], ["P", -0.01, 1.82, 1.39], ["In", -3.95, 0.01, 0.01], ["Al", 1.98, 1.97, 2.79], ["Al", -1.98, -1.97, 2.79], ["Al", 1.99, -1.98, 2.79], ["Al", -1.99, 1.98, 2.79], ["Al", -1.95, 2.0, -2.81], ["Al", -1.96, -1.99, -2.81], ["Al", 1.97, -1.98, -2.81], ["Al", 1.98, 1.98, -2.8], ["In", 3.96, -0.01, -0.03], ["In", 0.0, -3.98, -0.01], ["In", 0.02, 3.99, -0.01]], "-1": [["P", -0.03, 1.76, 1.52], ["P", 1.8, -0.17, -1.49], ["P", -1.81, -0.15, -1.47], ["P", -0.01, -1.9, 1.38], ["In", -0.01, 3.82, 0.03], ["Al", 1.97, 1.82, -2.82], ["In", 3.89, -0.13, -0.05], ["Al", -1.99, 1.83, -2.82], ["In", -3.92, -0.12, -0.04], ["Al", 1.95, 1.89, 2.84], ["Al", -2.0, 1.89, 2.84], ["Al", -1.95, -2.09, 2.78], ["Al", 1.93, -2.11, 2.79], ["In", -0.01, -4.04, 0.03], ["Al", -1.99, -2.1, -2.83], ["Al", 1.98, -2.11, -2.85]], "-2": [["P", -0.01, -1.76, 1.46], ["P", 0.0, 1.78, 1.45], ["P", -1.82, 0.0, -1.42], ["P", 1.82, 0.01, -1.43], ["In", -0.02, -3.88, 0.06], ["In", -0.01, 3.9, 0.06], ["In", -3.92, 0.02, -0.04], ["In", 3.93, 0.01, -0.07], ["Al", -2.01, 1.94, -2.78], ["Al", 1.99, 1.94, -2.79], ["Al", -2.01, -1.92, -2.79], ["Al", 2.0, -1.92, -2.79], ["Al", 1.93, -1.99, 2.81], ["Al", -1.94, 2.0, 2.8], ["Al", -1.95, -1.98, 2.81], ["Al", 1.94, 2.01, 2.81]]}}}, "notes": {"on all the methods": ["Charges from +3 to −3 were calculated, in a supercell of 48 atoms whose images lie 10.6 Å apart. There, at one mean-value k-point, away from Γ, VASP relaxed 60 defect structures with PBEsol, and then, with r²SCAN, the best at each charge that the defect held. A relaxation stops, often at its first step in the second functional, once it is predicted to gain under 4 meV more in the first or 8 meV in the second (16 after its first step), and that gain is counted. One that runs out of steps may have up to 50 meV left. The size correction (after Kumagai and Oba) uses a static permittivity of 10.9 to 11.0 by axis. Of the structures in PBEsol, 24 began from random distortions, at charges of +2, +1, 0, −1, −2 and −3. Where PBEsol left other forms near the best there, the lowest few were relaxed in r²SCAN too. That stage found no clearly lower state that is counted.", "With r²SCAN, VASP also ran the states that are stable or nearly so in a larger supercell, of 96 atoms whose images lie 13.9 Å apart, but at a charge of +1, a carrier that was held in the first cell didn't stay localised there by our test, which can be too strict. So they all keep the first cell's energies, of which that state's is less sure than usual.", "Every value leaves out spin–orbit coupling, which in r²SCAN narrows the host's gap by 0.05 eV (3%).", "The host was relaxed with its symmetry kept. On a coarser k-mesh that both codes took, VASP's gap with the supercell's PAW files differs from our DFT code's in HSE06 by +0.003 eV (+0.1%), and in DD-RSH-CAM by +0.011 eV (+0.5%).", "DD-RSH-CAM's share of exact exchange comes from the electronic permittivity in r²SCAN, and wasn't made self-consistent. Fitted to the screening in the random-phase approximation on r²SCAN's bands, its inverse range is 1.22 Å⁻¹.", "The search can still miss a lower structure. In 91 settled defects of a random sample, twelve further random starting structures at each charge that they held lowered the least energy at some Fermi level by over 0.1 eV in 11, in r²SCAN's first supercell. The median of those falls was 0.4 eV (17% of the gap), and the largest 1.9 eV. Counting unstable charges too, 27 of 424 states fell by over 0.1 eV. This record's values include no such further random structures.", "To scale any error here, 0.1 eV is 4.4% of this crystal's gap in HSE06. The tests and other runs of ours that the methods' notes cite mostly used earlier builds of the programs."], "on r²SCAN": ["Aligned by the mean electrostatic potential, HSE06's valence-band top lies 0.27 eV below r²SCAN's, and its conduction-band bottom 0.08 eV above r²SCAN's, whose gap is 1.92 eV with the supercell's settings. Unless it is said below, a deep level stays put while those edges move, so its depth changes by that edge's shift.", "At a charge of −1, with two unpaired electrons and 78% of the atoms' spin on one Ni, it has 4 P at 2.34 Å, where In had 4 P at 2.54 Å. At a charge of −2, with one unpaired electron and 85% of the atoms' spin on one Ni, it has 4 P at 2.30 Å, where In had 4 P at 2.54 Å. At a charge of 0, with three unpaired electrons and 63% of the atoms' spin on one Ni, it has 4 P at 2.29 Å, where In had 4 P at 2.54 Å. At a charge of +1, with two unpaired electrons and 66% of the atoms' spin on one Ni, it has 4 P at 2.26 Å, where In had 4 P at 2.54 Å.", "These energies put the crystal 14 meV per atom above its competing phases of other formulas, which is within the functional's error, so it is taken as level with them, which narrows the chemical potentials' range or fixes them.", "At a charge of 0 the defect can capture an electron from the conduction-band bottom, which frees 1.50 eV. Of that relaxation, 0.06 eV is the correction for the cell's size, mostly for the ions' polarisation beyond it. The motion and its forces are only those within the cell. By the forces that set off that motion, the phonons' mean energy is 32 meV, and so the Huang–Rhys factor is 7.5. That makes the band 0.20 eV wide at half its height in the cold, and 0.28 eV at 300 K. The two states' parabolas cross 1.7 eV up, which is the classical barrier to capture without light. Any error in HSE06's gap passes into these energies. Stiff modes rule the phonons' mean energy, so the Huang–Rhys factor is a lower bound. This isn't the light of a transition within Ni's own d or f shells, which wasn't calculated. In our tests of an earlier version of this method in GaN, emission peaks were 0.15 to 0.9 eV too low, or 4 to 26% of its gap.", "Where Ni has a partly filled d or f shell, its levels are less sure, since r²SCAN misplaces such a shell. The spin isn't settled, since with no unpaired electrons the charge of +1 lies only about 0.01 eV higher than with two; and with one unpaired electron the charge of 0 lies only about 0.15 eV higher than with three. At a charge of +3 a state with two unpaired electrons lay lowest in PBEsol, but had some of its charge in a band. So the one that was kept, with no unpaired electrons, may be an excited state, and that charge more stable than it seems.", "No formation energy is given at a charge of +3, where the spin that lay lowest in PBEsol had some of its charge in a band, so that the one that was kept may be an excited state.", "At a charge of +2, where it isn't stable, the last carriers may be the band's own, which only so small a cell holds near the defect. The size correction reaches 1.9 eV, so the energy at a charge of −3 is less sure. The level (+1/0) lies inside r²SCAN's own valence band, and would leave the gap if it moved with that edge to HSE06's. The level (+1/0) lies so near the valence-band top that the charge +1 may not be stable.", "The chemical potentials rest on energies at 0 K in r²SCAN, by our DFT code, of the elements, the host and any competing phases, each relaxed within its symmetry and searched for lower magnetic states in small cells. Those phases were picked from lists of known and predicted crystals by earlier calculations and learned potentials' estimates, so one may have been missed. Unmeasured cells that seem to be only the host with a little of the guest weren't counted.", "Only the nearest neighbours are listed, so longer bonds may be left out."], "on HSE06": ["Our DFT code then relaxed the perfect cell and ten of the defect's structures in HSE06, on the same lattice. The perfect cell's atoms hardly moved. The valence-band top and the gap of 2.27 eV are HSE06's by our DFT code for the crystal's own cell, whose atoms were relaxed likewise, but on a k-mesh and with its symmetry kept. That hardly changed the gap.", "At each structure's end our DFT code searched for a lower electronic state, with the net spin free. The atoms were held in that search, so it can miss a state that is lower only once they have moved. For the states that count it found none more than 0.03 eV lower.", "No positive state was found to be stable in the gap (though the crossing (+1/0) lies only 0.22 eV inside the valence band).", "Counting from the valence-band top, the study from r²SCAN's energies, in the same gap, has (+1/0) at 0.05 eV; (0/−1) at 0.76 eV; (−1/−2) at 1.86 eV.", "At a charge of −1, with two unpaired electrons and 75% of the atoms' spin on one Ni, it has 4 P at 2.36 Å, where In had 4 P at 2.54 Å. At a charge of 0, with three unpaired electrons and 53% of the atoms' spin on one Ni, it has 4 P at 2.32 Å, where In had 4 P at 2.54 Å. At a charge of −2, with one unpaired electron and 90% of the atoms' spin on one Ni, it has 4 P at 2.34 Å, where In had 4 P at 2.54 Å.", "The defect's own relaxation in HSE06 gained 0.03 eV at +3, 0.04 eV at +2, 0.06 eV at +1, 0.04 eV at 0, 0.03 eV at −1, 0.03 eV at −2 and 0.01 eV at −3.", "Of that relaxation, 0.06 eV is the correction for the cell's size, mostly for the ions' polarisation beyond it. The motion and its forces are only those within the cell. By the forces that set off that motion, the phonons' mean energy is 38 meV, and so the Huang–Rhys factor is 5.9. That makes the band 0.22 eV wide at half its height in the cold, and 0.27 eV at 300 K. The two states' parabolas cross 3.1 eV up, which is the classical barrier to capture without light. Any error in HSE06's gap passes into these energies. Stiff modes rule the phonons' mean energy, so the Huang–Rhys factor is a lower bound. This isn't the light of a transition within Ni's own d or f shells, which wasn't calculated. This hybrid's light, as it's calculated here, wasn't checked against measurement.", "Where Ni has a partly filled d or f shell, its levels are less sure, since its starting structures and spins come from semilocal functionals, and a hybrid too can misplace such a shell.", "Only the nearest neighbours are listed, so longer bonds may be left out."], "on DD-RSH-CAM": ["Our DFT code then relaxed the perfect cell and eleven of the defect's structures in DD-RSH-CAM, on the same lattice. The perfect cell's atoms moved by up to 0.01 Å, which gained 0.00 eV, and the defect's structures were given the same moves beforehand. The valence-band top and the gap of 2.38 eV are DD-RSH-CAM's by our DFT code for the crystal's own cell, whose atoms were relaxed likewise, but on a k-mesh and with its symmetry kept. That hardly changed the gap. DD-RSH-CAM's share of exact exchange falls from 100% at short range to 12% at long range, which is the inverse of the crystal's electronic permittivity, and is half way between at 0.4 Å.", "At each structure's end our DFT code searched for a lower electronic state, with the net spin free. The atoms were held in that search, so it can miss a state that is lower only once they have moved. At a charge of +3 the state that counts is that search's, with opposed moments and no net spin, and lies 1.72 eV below the state with no net spin from which the search began, which is part of its gain on relaxing. At a charge of −3 it found a state 1.18 eV lower, with a net moment of 2.0 μB, which isn't counted, since a carrier is in a band or a wide orbital there, which gains too much by exchange with itself in so small a cell.", "At a charge of 0 the defect was also relaxed from the structure and spin that it has in HSE06, which gave no clearly lower state that it holds tightly.", "Its levels in DD-RSH-CAM aren't settled, since at a charge of 0 a carrier has a wide orbital, which in so small a cell gains up to 0.2 eV too much by exchange with itself.", "Counting from the valence-band top, the study from r²SCAN's energies, in HSE06's gap of 2.3 eV, has (+1/0) at 0.05 eV; (0/−1) at 0.76 eV; (−1/−2) at 1.86 eV. That puts (+1/0) 2.21 eV, (0/−1) 1.50 eV and (−1/−2) 0.40 eV below HSE06's conduction-band bottom.", "These further numbers aren't settled. By DD-RSH-CAM's own states, at +3, +2, +1, 0, −1, −2 and −3, (0/−1) lies 0.24 eV above the valence-band top. The energy of so spread a hole depends on the cell. At its one k-point, the perfect crystal's highest filled level lies 0.41 eV below the valence-band top, and the hole gains up to 0.21 eV by exchange with itself."]}, "run_times": ["HSE06 single point, with a search for lower states, in our DFT code, 2 runs (48 atoms): 249 to 646 s each on 8 vCPUs (AMD EPYC, Intel Xeon).", "HSE06 relaxation, with a search for lower states, in our DFT code, 11 runs (48 atoms): 144 to 2,653 s each on 8 vCPUs (AMD EPYC, Intel Xeon).", "HSE06 band edges of the host in our DFT code, 2 runs (4 atoms): 5 to 6 s each on 16 vCPUs (AMD EPYC).", "HSE06 relaxation of the host's own cell in our DFT code (4 atoms): 10 s on 8 vCPUs (Intel Xeon).", "DD-RSH-CAM single point, with a search for lower states, in our DFT code (48 atoms): 265 s on 8 vCPUs (Intel Xeon).", "DD-RSH-CAM relaxation, with a search for lower states, in our DFT code, 12 runs (48 atoms): 183 to 12,711 s each on 8 vCPUs (AMD EPYC, Intel Xeon).", "DD-RSH-CAM band edges of the host in our DFT code, 2 runs (4 atoms): 6 to 7 s each on 16 vCPUs (AMD EPYC).", "DD-RSH-CAM relaxation of the host's own cell in our DFT code (4 atoms): 28 s on 8 vCPUs (Intel Xeon).", "HSE06 single point of a reference in our DFT code, 2 runs (1 atoms): 24 to 94 s each on 8 vCPUs (AMD EPYC).", "r²SCAN single point, with a search for lower states, in our DFT code, 5 runs (48 atoms): 30 to 253 s each on 8 vCPUs (AMD EPYC, Intel Xeon).", "r²SCAN single point of a reference in our DFT code, 2 runs (1 atoms): 4 to 11 s each on 8 vCPUs (AMD EPYC, Intel Xeon)."]}